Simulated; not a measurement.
{"formula": "Sc2TiO5", "space_group": "Cmc2_1", "property": "quasiparticle band gap", "method": {"name": "G₀W₀ from r²SCAN with the DFT code's correction for the incomplete basis, without phonons or spin–orbit coupling", "program": "The DFT code, with the basis correction from", "known_error": "In our tests on 28 compounds of Ti, V or Cr, G₀W₀ from r²SCAN with the basis correction and the self-energy's diagonal alone missed 9 measured band gaps by 0.3 eV on average (by 6% in the median) and by 0.9 at worst, and was too wide in 7 and too narrow in 2. It lay from 0.27 eV below to 2.61 eV above the 19 measured optical gaps, which excitons can lower, and differed from them by 32% in the median. Spin–orbit coupling was included in 24 of those tests."}, "notes": ["Excitons absorb light below this gap: by some tens of meV in a covalent semiconductor, by up to several tenths of an eV in an oxide, and by 1 to 4 eV where molecular ions or separate groups, such as NO₂⁻ or VO₄³⁻, hold them.", "Coordinates of k are in the reciprocal axes of the conventional cell."], "values": {"band_gap_eV": 5.3, "gap_type": "indirect, but nearly direct", "valence_top_at": "Γ", "conduction_bottom_at": "zone-boundary point k = (0, 1, 0)", "least_direct_gap_eV": 5.34, "least_direct_gap_at": "Γ", "numerical_error_eV": 0.25, "quasiparticle_weight_at_valence_top": 0.76, "quasiparticle_weight_at_conduction_bottom": 0.74, "gap_between_the_same_states_in_r²SCAN_eV": 3.72, "gap_between_the_same_states_with_bare_exchange_eV": 16.3}, "structure": {"cell": {"a": 3.844, "b": 10.14, "c": 10.243}, "sites": [["Sc", "4a", 0, 0.1372, 0], ["Sc", "4a", 0, 0.1943, 0.3129], ["Ti", "4a", 0, 0.1331, 0.6226], ["O", "4a", 0, 0.037, 0.1824], ["O", "4a", 0, 0.054, 0.4551], ["O", "4a", 0, 0.2289, 0.805], ["O", "4a", 0, 0.3008, 0.4958], ["O", "4a", 0, 0.3148, 0.1332]], "relaxed_in": "r²SCAN", "starting_structure": "a calculated one from the Materials Project"}, "ground_state": {"method": "r²SCAN", "program": "dft", "energy_above_hull_meV_per_atom": 0, "band_gap_eV": 3.72, "magnetic_order": "none"}, "notes_on_the_results": {"notes": ["Other k-points, in another valley or along a flat band, lie so near an edge in energy that whether the gap is direct is too close to tell. Taken at face value, the conduction band is about as high at a point near k = (0, 0.58, 0.06) as at the zone-boundary point k = (0, 1, 0).", "On 24 k-points, with the screening and the empty bands cut off at 100 eV, G₀W₀'s gap is an unconverged 5.36 eV between the final edge states. Extrapolating the mesh, from 12 and 24 points, changes that by −0.01 eV. The DFT code's own correction for the incomplete basis, taken from two further runs on that finer mesh, one without it and one with it and with the program's own choice of bands and screening cutoff, changes it by −0.05 eV. The numerical error is about ±0.25 eV, mostly from the basis. The basis's share of that error isn't measured for this crystal, but is taken as 40% of the correction, and at least 0.25 eV.", "The compact d levels of Ti converge very slowly with the basis in GW, so where they form a band edge, the gap rests on the DFT code's correction for that basis, and may be off by a few tenths of an eV. Its accuracy isn't established for Ti, where the error may be larger.", "As is usual, this G₀W₀ takes only the self-energy's diagonal, and linearises the quasiparticle equation. The weights Z are from the runs without the basis correction.", "The DFT code gives the quasiparticle levels and their correction for the basis, and our own scripts extrapolate them in k-points and interpolate them onto a denser mesh of k-points."]}, "run_times": {"this_property": ["G₀W₀@r²SCAN quasiparticle energies with their ground state, 2 runs (16 atoms, 517 bands, 100 eV screening cutoff): 2.1 min (12 k-points) and 5.3 min (24 k-points) on 4 vCPUs (Intel Xeon).", "r²SCAN single point with band energies (16 atoms, 48 k-points, bands at 9 k-points): 7 s on 4 vCPUs (AMD EPYC 9R45).", "G₀W₀@r²SCAN quasiparticle energies without the basis correction, with their ground state (16 atoms, 24 k-points, 517 bands, 100 eV screening cutoff): 2.9 min on 4 vCPUs (Intel Xeon).", "G₀W₀@r²SCAN quasiparticle energies with the basis correction, with their ground state (16 atoms, 24 k-points, 386 bands, 101 eV screening cutoff): 3.0 min on 4 vCPUs (Intel Xeon).", "Together these used 53 vCPU-minutes."]}}